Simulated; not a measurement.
{"formula": "Hf2PdZn", "space_group": "P4/mmm", "property": "optical response and colour of a metal", "method": {"name": "r²SCAN", "program": "dft", "known_error": "In our tests on 21 metals, its reflectance near 633 nm missed the measured one by 4 percentage points in the median, but by 19 to 28 in copper, TiN and AuAl₂, and in an earlier test by 38 in VN."}, "notes": ["The spectrum is that of independent particles, without local fields or spin–orbit coupling. The free electrons' damping isn't calculated, but taken as 0.1 eV. The transitions between bands are smeared by 0.1 eV, and their lifetimes, which would smooth peaks and dips, are left out.", "A reflectance is a flat surface's at normal incidence, and the colour is that of its mirror reflection in daylight. They and ε are means over polarisations. The film is free-standing and has that mean ε, and the sunlight is AM1.5G. The sphere is far smaller than the wavelength, and a value for a range is a mean over photon energy.", "The lowest plasmon is taken as the first energy at which ε₁ rises through zero with an ε₂ under 2, or under 5 if that zero is sharp. The strongest peak of energy loss can lie far higher. Over 8 eV ε₁ often grazes zero, so the plasmon can be many eV wide, and another zero could have counted. Its energy hasn't been tested against measurement."], "structure": {"cell": {"a": 3.351, "c": 6.366}, "sites": [["Hf", "2g", 0, 0, 0.2513], ["Pd", "1c", 0.5, 0.5, 0], ["Zn", "1d", 0.5, 0.5, 0.5]], "relaxed_in": "r²SCAN", "starting_structure": "a calculated one from the Alexandria database"}, "values": {"unscreened_plasma_energy_of_free_electrons_eV": 4.45, "least_unscreened_plasma_energy_over_polarisations_eV": 4.37, "polarisation_of_plasmon_and_onset": "none, as they are those of the mean ε", "lowest_plasmon_eV": 14.09, "interband_onset_eV": null, "reflectance_percent": {"450 nm": 47, "550 nm": 57, "633 nm": 58, "650 nm": 57}, "permittivity_at_633_nm": {"ε1": -3.3, "ε2": 21}, "interband_ε2": {"0.5 eV": 45, "0.75 eV": 36, "1 eV": 37, "1.25 eV": 30, "1.5 eV": 27, "2 eV": 20, "3 eV": 11, "5 eV": 9.3}, "plasmonic_quality_−ε1/ε2_at_633_nm": 0.16, "colour_CIELAB": {"L*": 80, "a*": -1, "b*": 9, "C*": 9}, "sunlight_absorbed_by_an_opaque_piece_percent": 41, "daylight_through_a_10_nm_film_percent": 26, "width_of_hyperbolic_range_eV": 0.0, "absorption_of_a_small_sphere_in_water_um2_per_um3": {"400 to 700 nm": 19, "700 to 1350 nm": 5.2}, "mean_interband_ε2_from_800_to_2500_nm": 34}, "ground_state": {"method": "r²SCAN", "program": "dft", "energy_above_hull_meV_per_atom": 72, "magnetic_order": "none"}, "notes_on_the_results": {"notes": ["The free electrons' plasma energy is 4.45 eV (4.4 across c and 4.6 along c). The mean ε₁ first rises through zero at 3.31 eV, but with an ε₂ of 9.5 that is too damped to count as a plasmon. The lowest zero that is sharp, or has little loss, is the plasmon at 14.09 eV.", "Up to 8 eV, the mean ε₂ of the transitions between bands has a local peak of 10 at 5.9 eV. It is already over 1 at 0.3 eV, the lowest energy that is looked at, so no onset is given. A clear window, in which it stays under 1 just above the plasmon, is looked for only where the plasmon lies under 5 eV.", "At 633 nm, depending on the polarisation, it reflects 56% across c and 60% along c, a contrast of 4 points.", "The absorption of a small sphere of it in water has no strong, clear peak between 0.5 and 5 eV, but rises to 47 μm² per μm³ by 5 eV. The sphere's plasmon needs ε₁ near −3.5 and a small ε₂.", "From 5.09 eV to 5.44 eV, ε₁ is negative for one polarisation and positive for another, and that is the widest of several such stretches. But to count as hyperbolic it has to be larger in size than ε₂ in both, and no such range is 0.05 eV wide. Within that stretch it comes nearest at 5.24 eV, where ε is 1.1 + 8.4i across c and −0.39 + 9.9i along c."]}, "run_times": {"this_property": ["r²SCAN single point with independent-particle optics (4 atoms, 810 k-points, 405-point k-mesh for the optics, 80 bands, k·p interpolation between the k-points): 40 s on 4 vCPUs (AMD EPYC)."]}}